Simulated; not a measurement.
{"reaction": "[WO₂Cl₂(OH)₂]²⁻ + e⁻ ⇌ [WO₃Cl₂]³⁻ + H₂O", "what": "Reduction of W(VI) with 2 × chloride, at a net charge of −2, to W(V), with no proton", "ligand": {"name": "chloride", "as_a_neutral_molecule": "HCl", "SMILES_without_its_movable_protons,_and_with_its_donors_numbered": "[Cl-:1]"}, "about": "An equilibrium in water at 25 °C and infinite dilution, of the sort that decides what wet etches, cleans and polishes dissolve and keep in solution. A complex here has one central atom, and is given in its lowest form found, with whatever number of bound waters that has. Ions and ligands are crossed to fill series, so many of these species would really precipitate, polymerise or react further, or form too slowly to be seen, and none of that is considered.", "series": ["Reduction of M(VI) with 2 × chloride, at a net charge of −2, to M(V), with no proton", "Reduction of W(VI) with 2 × L, at a net charge of −2, to W(V), with no proton", "Reduction of W(VI) with n × chloride, at a net charge of −2, to W(V), with no proton", "Reduction of W(VI) with 2 × chloride, at a net charge of q, to W(V), with no proton"], "method": {"solvent": "There are two models of the water, both inside a continuum. The fuller one gives each solute 12 explicit outer waters, beyond any that are bound to its centre. The other has no outer waters. The continuum has no hydrogen bonds, and hydrates small or highly charged ions too weakly, so without outer waters a reaction that neutralises charge is often too favourable by many powers of ten.", "structures": "The learned potential OrbMol-v2, with a cheap continuum and corrections from DFT, searched the number of bound waters, the donors, the protons' places, the shape and the conformation. The lowest forms were then relaxed in B3LYP-D4 by PySCF, in C-PCM water with SMD's radii, with def2-SVP on H to F, def2-TZVP on heavier atoms (less the main groups' f functions), and diffuse functions on N, chalcogens and halogens. They were ranked by their free energy in ωB97M-V, the main method, less 8 kJ/mol for each bound water, which is our estimate of its gain from outer waters. The lowest was given outer waters, as were any close second and any likely form with one or two more bound waters, which may last only among outer ones. The lowest of those was then taken, by that method and the potential's vibrations, or by DFT's own where those were in doubt. It's used in every method. The model with no outer waters uses the form from which that cluster was begun, which needn't be its own lowest. Except under its clusters, a species is described below as it is with no outer waters.", "outer_waters": "The learned potential searched about 250 arrangements of the outer waters on that form, and B3LYP-D4 relaxed the whole of the likeliest cluster in which the solute keeps its protons and ligands. Its vibrations are from one-sided differences of DFT's forces, less the potential's estimate of their anharmonic error. A solute X has the chemical potential of X(H₂O)₁₂, less that of (H₂O)₁₂ at a twelfth of the liquid's concentration. One minimum so stands for the liquid's many arrangements. Bound waters may come off as it relaxes, which leaves more than 12 outer ones, and those further ones are subtracted at water's own chemical potential. The solute's conformation isn't searched again among the waters, so it may keep an inner hydrogen bond that they would really open. A free ligand, or an ion with only water's ligands, usually has the mean of two or three independent searches. Any CCSD(T) value with outer waters is ωB97M-V's, plus what CCSD(T) changes in the reaction without them, in which each proton is for this counted as H₃O⁺ less H₂O. There is none if a species has another form among the waters.", "free_energies": "All methods share the terms for nuclear motion: a rigid rotor with B3LYP-D4's unscaled harmonic vibrations, from differences of its forces, with Grimme's free-rotor entropy for modes under about 100 cm⁻¹. Small imaginary wavenumbers, which waters' nearly free turns often give, count as real. The terms include the spin's multiplicity and the symmetry number, which for a complex and its clusters is that of its donors on the nearest ideal polyhedron, halved if it's chiral and its ligand isn't. A linear complex has the whole molecule's, if that is larger. Other forms, conformers and orbital degeneracy aren't counted. Solutes are at 1 mol/L, and water is the pure liquid.", "stand_ins": "So it searched again, with a closed-shell element standing in for the centre, for the forms and outer waters of [WO₂Cl₂(OH)₂]²⁻, and for the forms and outer waters of [WO₃Cl₂]³⁻. DFT relaxed both results with the real element, and the second was taken if it was clearly lower or a new form.", "energies": "Final energies are single points by PySCF, in the def2-TZVPD basis with density fitting, in SMD's continuum of water at 25 °C, with SMD18's radii for Br and I and at least 2 Å for each metal. Elements past Kr have def2's scalar-relativistic core potentials, and there is no other relativity, no spin–orbit coupling and no counterpoise correction. The second continuum is C-PCM, with 1.2 times the van der Waals radii (1.32 Å for H, and at least 2.4 Å for metals) and no surface tensions. The values in a vacuum are on the same structures. There most ions with two or more negative charges don't bind their last electrons, which only the basis holds in. Open shells are unrestricted. Several fillings of the centre's open shell were tried where its levels lie close.", "water": "With outer waters, a water molecule's chemical potential is the step from (H₂O)₁₂ to (H₂O)₁₃, by the means of about 16 searches of each. Without them, it's that of one molecule in the continuum, at 55.34 mol/L.", "protons": "With outer waters, the proton's chemical potential is calculated, as the step from (H₂O)₁₂ to H⁺(H₂O)₁₂. Without them it isn't calculated: its hydration free energy is −1112.5 kJ/mol, which Tissandier and colleagues derived from measurements (as given by Kelly, Cramer and Truhlar, J. Phys. Chem. B 111, 408).", "electrons": "The electron is at the standard hydrogen electrode, with H₂ gas at 1 bar calculated in the same method.", "properties": "Charges, spins and Wiberg's bond orders are of ωB97M-V's orbitals in SMD, in intrinsic atomic orbitals that are built on the free atoms' Hartree–Fock orbitals. The frontier levels are that calculation's too, where the lowest empty one is often a diffuse state, and the dipole is about the centre of mass.", "tests": "Of 464 species that were searched again with twice the starts, 13 came out over 14 kJ/mol lower with outer waters, which is 2.5 powers of ten in a constant, and 13 as much higher. The largest fall was 25 kJ/mol. Of 925 searches of outer waters on ions that had several, 1 ended over 25 kJ/mol above their middle one, or the lower of two. Such a stray is left out, but wouldn't be noticed in a complex with a ligand, which nearly always has only one. In 189 reactions with no outer waters, ωB97M-V/def2-QZVPPD was 2.9 kJ/mol from the main method on average (4.2% of their free energies' mean size). In 189 reactions with no outer waters, ωB97M-V by Psi4 was 0.9 kJ/mol from the main method on average (1.3% of their free energies' mean size).", "runs": "The runs below include those on rival forms, whose warnings needn't apply to the forms that are used."}, "results": [{"model": "with 12 outer waters", "equation": "[WO₂Cl₂(OH)₂]²⁻ + e⁻ ⇌ [WO₃Cl₂]³⁻ + H₂O", "known_error": "Against 76 potentials that were measured, or follow from measured constants, ωB97M-V's values with 12 outer waters were 0.20 V off on average (34% of their mean size), with a mean error of +0.12. The other methods' average misses were: PBE0-D3(BJ) 0.19, r²SCAN-D4 0.31, CCSD(T) 0.08 (on 12). Between like-charged cases that differ only in the ion or the ligand, the 104 changes were off by 35% of their measured mean size, and 96% of the 83 of 0.2 V or more had the right sign. Within one oxidation state, the 46 changes were off by 14% of their measured mean size, and 100% of the 35 of 0.2 V or more had the right sign. The check of ωB97M-V, whose marks were 0.3 V, 50% and 85%, was passed. For the 6 with this ligand, the mean error was +0.02, with a standard deviation of 0.19. Too few have this case's charges or this ion to give an error for those.", "scatter": "Independent searches of one solute's outer waters scatter by about 6 kJ/mol, which here is a standard deviation of about 0.08 in the value.", "standard potential against the hydrogen electrode, in V": {"ωB97M-V": -1.68, "PBE0-D3(BJ)": -1.57, "r²SCAN-D4": -1.84}, "agreement": "The 3 methods agree in sign, and span 0.27, or 16% of ωB97M-V's value. They share the structures and the model of the water, whose errors aren't in that spread."}, {"model": "with no outer waters", "equation": "[WO₂Cl₂(OH)₂]²⁻ + e⁻ ⇌ [WO₃Cl₂]³⁻ + H₂O", "known_error": "Against 76 potentials that were measured, or follow from measured constants, ωB97M-V's values with no outer waters were 0.47 V off on average (83% of their mean size), with a mean error of +0.43. The other methods' average misses were: PBE0-D3(BJ) 0.36, r²SCAN-D4 0.27, LC-ωPBE-D3(BJ) 0.44, CCSD(T) 0.29 (on 12). Between like-charged cases that differ only in the ion or the ligand, the 104 changes were off by 29% of their measured mean size, and 99% of the 83 of 0.2 V or more had the right sign. Within one oxidation state, the 46 changes were off by 18% of their measured mean size, and 100% of the 35 of 0.2 V or more had the right sign. The check of ωB97M-V, whose marks were 0.3 V, 50% and 85%, was missed. For the 6 with this ligand, the mean error was +0.51, with a standard deviation of 0.38. Too few have this case's charges or this ion to give an error for those.", "standard potential against the hydrogen electrode, in V": {"ωB97M-V": -2.25, "PBE0-D3(BJ)": -2.46, "r²SCAN-D4": -2.69, "LC-ωPBE-D3(BJ)": -2.39}, "agreement": "The 4 methods agree in sign, and span 0.44, or 20% of ωB97M-V's value. They share the structures and the model of the water, whose errors aren't in that spread.", "in_another_continuum": {"ωB97M-V in C-PCM": -2.76}}], "free_energy's_parts_kJ_per_mol, with H₂ as the reductant": {"ωB97M-V energy in a vacuum": 2438.9, "ωB97M-V SMD solvation": -1057.3, "the protons' cited hydration": -1112.5, "B3LYP-D4 nuclear motion, with spin and symmetry": -51.5, "total with no outer waters": 217.5, "ωB97M-V change to the model with outer waters": -55.1, "total with 12 outer waters": 162.4}, "species": [{"species": "[WO₂Cl₂(OH)₂]²⁻", "spin": "singlet", "coordination_number": 6, "shape": "distorted octahedral", "opposite_each_other": ["Cl and O", "Cl and O", "OH and OH"], "bonds_to_the_centre": [{"donor": "Cl", "B3LYP-D4_lengths_Å": [2.718, 2.718], "ωB97M-V_bond_orders": [0.3, 0.3]}, {"donor": "O", "B3LYP-D4_lengths_Å": [1.744, 1.744], "ωB97M-V_bond_orders": [1.6, 1.6]}, {"donor": "OH", "B3LYP-D4_lengths_Å": [1.957, 1.958], "ωB97M-V_bond_orders": [0.74, 0.74]}], "ωB97M-V_charges_e": {"W": 1.95, "Cl, on average": -0.75, "O, on average": -0.75, "OH, on average": -0.48}, "most_positive_proton": {"on": "O", "ωB97M-V_charge_e": 0.387, "B3LYP-D4_bond_length_Å": 0.971}, "ωB97M-V_levels_eV": {"highest filled": -9.245, "lowest empty": 0.825}, "ωB97M-V_dipole_D": 1.49, "ωB97M-V_SMD_solvation_energy_kJ_per_mol": -778.3, "B3LYP-D4_zero_point_energy_kJ_per_mol": 89.6, "symmetry_number": 2, "searched": {"relaxations by the learned potential": 528, "constitutions ranked by DFT": 22, "forms that DFT began to relax": 12}, "B3LYP-D4_harmonic_wavenumbers_cm⁻¹": "110 113 134 147 152 195 230 255 286 291 333 378 389 561 589 742 777 863 938 3747 3751", "B3LYP-D4_atoms_Å": "W 0.000 0.000 0.000; Cl -1.321 -1.409 1.912; Cl -1.217 -1.792 -1.642; O 0.912 0.557 -1.378; O -1.755 0.808 -0.314; O 0.441 1.147 1.238; O 1.215 -1.491 0.366; H -2.320 0.260 -0.882; H 0.860 -2.104 1.031", "its_clusters_with_outer_waters": [{"hydrogen_bonds_given_to_the_outer_waters": 2, "hydrogen_bonds_taken_from_them": 9, "ωB97M-V_charge_on_them_e": -0.34, "B3LYP-D4_bonds_to_the_centre_Å": {"Cl": [2.713, 2.83], "O": [1.744, 1.758], "OH": [1.913, 1.926]}, "ωB97M-V_chemical_potential_less_that_with_no_outer_waters_kJ_per_mol": -3.4}], "the_first_cluster's_B3LYP-D4_atoms_Å": "W 0.000 0.000 0.000; Cl -2.099 -1.336 1.082; Cl -0.902 -1.397 -2.290; O 1.274 0.658 -1.018; O -1.419 1.147 -0.576; O 0.315 0.732 1.551; O 0.803 -1.723 0.309; H -1.569 1.316 -1.542; H 0.441 -2.602 0.023; O -1.595 1.567 -3.282; H -1.438 0.611 -3.398; H -0.691 1.967 -3.329; O -0.053 -4.077 -0.699; H 0.806 -4.271 -1.153; H -0.567 -3.585 -1.366; O 0.973 -0.724 3.847; H 0.550 -1.590 3.642; H 0.821 -0.195 3.034; O 3.200 -0.414 -2.678; H 2.517 0.000 -2.102; H 2.708 -1.121 -3.156; O -0.939 0.497 5.375; H -0.217 0.028 4.882; H -1.256 -0.147 6.026; O 2.407 -4.313 -1.937; H 2.171 -3.778 -2.725; H 2.867 -3.659 -1.359; O 3.443 -2.201 -0.411; H 2.547 -1.969 -0.073; H 3.566 -1.587 -1.164; O -2.824 0.873 3.335; H -2.169 0.733 4.056; H -2.585 0.214 2.653; O 0.942 2.582 -3.028; H 1.628 2.294 -3.673; H 1.087 1.987 -2.260; O 1.638 -2.397 -3.834; H 1.488 -2.441 -4.791; H 0.785 -2.093 -3.444; O -0.386 -3.046 3.123; H -0.986 -3.346 3.823; H -0.968 -2.589 2.475; O 3.024 1.576 -4.605; H 2.724 1.147 -5.421; H 3.169 0.833 -3.968"}, {"species": "[WO₃Cl₂]³⁻", "spin": "doublet", "spins_tried": ["doublet"], "ωB97M-V_⟨S²⟩": 0.754, "coordination_number": 5, "shape": "trigonal bipyramidal", "opposite_each_other": ["Cl and Cl"], "bonds_to_the_centre": [{"donor": "Cl", "B3LYP-D4_lengths_Å": [2.552, 2.554], "ωB97M-V_bond_orders": [0.45, 0.45]}, {"donor": "O", "B3LYP-D4_lengths_Å": [1.819, 1.821, 1.88], "ωB97M-V_bond_orders": [1.3, 1.29, 1.15]}], "ωB97M-V_charges_e": {"W": 1.61, "Cl, on average": -0.68, "O, on average": -1.09}, "ωB97M-V_spin_on_the_centre": 0.81, "ωB97M-V_levels_eV": {"highest filled": -5.416, "lowest empty": 0.937}, "ωB97M-V_dipole_D": 2.82, "ωB97M-V_SMD_solvation_energy_kJ_per_mol": -1804.8, "B3LYP-D4_zero_point_energy_kJ_per_mol": 22.7, "symmetry_number": 6, "searched": {"relaxations by the learned potential": 264, "constitutions ranked by DFT": 11, "forms that DFT began to relax": 14}, "B3LYP-D4_harmonic_wavenumbers_cm⁻¹": "90 108 150 160 191 226 234 253 263 604 685 829", "B3LYP-D4_atoms_Å": "W 0.000 0.000 0.000; Cl 0.026 2.446 -0.729; Cl 0.053 -2.441 0.750; O -1.788 -0.178 -0.554; O 1.227 -0.379 -1.288; O 0.174 0.528 1.734", "its_clusters_with_outer_waters": [{"hydrogen_bonds_given_to_the_outer_waters": 0, "hydrogen_bonds_taken_from_them": 10, "ωB97M-V_charge_on_them_e": -0.84, "B3LYP-D4_bonds_to_the_centre_Å": {"Cl": [2.502, 2.536], "O": [1.807, 1.823, 1.893]}, "ωB97M-V_chemical_potential_less_that_with_no_outer_waters_kJ_per_mol": -74.6}], "the_first_cluster's_B3LYP-D4_atoms_Å": "W 0.000 0.000 0.000; Cl 0.370 2.250 -1.109; Cl -0.382 -2.199 1.132; O -1.773 0.090 -0.417; O 1.031 -0.840 -1.346; O 0.891 0.592 1.456; O -2.438 -0.375 -2.997; H -2.218 -0.224 -2.038; H -1.802 0.210 -3.472; O -1.814 -2.930 -3.642; H -2.535 -3.479 -3.299; H -2.063 -1.997 -3.395; O -1.061 1.715 3.077; H -0.320 1.285 2.581; H -1.869 1.305 2.691; O 2.730 -3.119 1.142; H 1.765 -2.959 1.108; H 3.063 -2.745 0.290; O 3.049 -0.663 2.580; H 3.025 -1.543 2.148; H 2.277 -0.191 2.181; O -3.274 0.590 1.754; H -2.768 0.414 0.910; H -3.899 1.295 1.529; O -1.001 3.918 1.349; H -1.043 3.193 2.016; H -0.603 3.486 0.568; O -0.530 1.352 -4.104; H 0.289 0.797 -4.112; H -0.429 1.846 -3.268; O 0.593 -3.315 -2.273; H 0.711 -2.418 -1.843; H -0.257 -3.236 -2.761; O 1.760 -0.121 -3.715; H 1.474 -0.335 -2.755; H 2.469 0.533 -3.628; O 3.497 -1.782 -1.133; H 2.584 -1.366 -1.161; H 3.538 -2.253 -1.987; O 2.780 -2.767 -3.860; H 2.548 -1.819 -3.971; H 1.999 -3.105 -3.356"}], "run_times": ["a search by a learned potential (OrbMol-v2, with a cheap continuum), with single points by B3LYP-D4 in C-PCM water in PySCF, 2 runs (3 to 12 atoms): 18 to 82 s each on 8 vCPUs (AMD EPYC).", "relaxation of the likeliest forms by B3LYP-D4 in C-PCM water, in PySCF, 4 runs (9 to 12 atoms): 143 to 421 s each on 8 vCPUs (AMD EPYC).", "a search by a learned potential (OrbMol-v2, with a cheap continuum), with single points and forces by B3LYP-D4 in C-PCM water in PySCF, 2 runs (12 atoms): 122 to 237 s each on 8 vCPUs (AMD EPYC).", "a search by a learned potential (OrbMol-v2, with a cheap continuum and a closed-shell stand-in for the centre), with single points by B3LYP-D4 in C-PCM water in PySCF (12 atoms): 106 s on 8 vCPUs (AMD EPYC).", "a search by a learned potential (OrbMol-v2, with a cheap continuum and a closed-shell stand-in for the centre), with single points and forces by B3LYP-D4 in C-PCM water in PySCF, 2 runs (12 atoms): 125 to 278 s each on 8 vCPUs (AMD EPYC).", "relaxation of the likeliest forms by B3LYP-D4 in C-PCM water, in PySCF (3 atoms): 17 s on 4 vCPUs (AMD EPYC).", "vibrations by B3LYP-D4 in C-PCM water, in PySCF, 4 runs (2 to 9 atoms): 5 to 294 s each on 4 vCPUs (AMD EPYC, Intel Xeon).", "def2-TZVPD single points in PySCF, in four functionals in SMD water, and in ωB97M-V also in C-PCM and a vacuum, 6 runs (2 to 9 atoms): 5 to 400 s each on 4 vCPUs (AMD EPYC, Intel Xeon).", "a search for forms with more bound waters by a learned potential (OrbMol-v2, with a cheap continuum), with single points by B3LYP-D4 in C-PCM water in PySCF, 2 runs (9 to 12 atoms): 46 to 63 s each on 8 vCPUs (AMD EPYC).", "a search of outer waters by a learned potential (OrbMol-v2, with a cheap continuum), 3 runs (42 to 45 atoms): 646 to 742 s each on 32 vCPUs (AMD EPYC).", "relaxation with outer waters by B3LYP-D4 in C-PCM water, in PySCF, 6 runs (42 to 45 atoms): 1,216 to 3,968 s each on 16 vCPUs (AMD EPYC, Intel Xeon).", "a search of outer waters by a learned potential (OrbMol-v2, with a cheap continuum), with a closed-shell stand-in for the centre, 3 runs (42 to 45 atoms): 494 to 718 s each on 32 vCPUs (Intel Xeon).", "vibrations with outer waters by B3LYP-D4 in C-PCM water, in PySCF, 4 runs (42 to 45 atoms): 1,429 to 2,697 s each on 32 vCPUs (AMD EPYC, Intel Xeon).", "def2-TZVPD single points in PySCF, in three functionals in SMD water, 3 runs (42 to 45 atoms): 844 to 1,442 s each on 16 vCPUs (AMD EPYC, Intel Xeon).", "relaxation by B3LYP-D4 in C-PCM water, in PySCF (2 atoms): 17 s on 4 vCPUs (AMD EPYC)."]}